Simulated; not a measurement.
{"formula": "BaZn13", "space_group": "Fm-3c", "property": "electric field gradients and quadrupole couplings", "method": {"name": "r²SCAN", "program": "dft", "known_error": "In our tests on 74 crystals, 83 quadrupole couplings of various elements lay typically 10% from the measured ones, and within 25% four times in five, though small ones can be far off."}, "notes": ["The gradients are for atoms at rest. Vzz is the tensor's principal value of largest size. A coupling is the size of eQVzz/h, for the isotope's tabulated quadrupole moment Q (Stone, IAEA, INDC(NDS)-0833, 2021). A site's number counts its element's sites in the structure's order."], "caution": "Some of these results are doubtful; see the notes after them.", "structure": {"cell": {"a": 12.192}, "sites": [["Ba", "8a", 0.25, 0.25, 0.25], ["Zn", "8b", 0, 0, 0], ["Zn", "96i", 0, 0.1194, 0.1786]], "relaxed_in": "r²SCAN", "starting_structure": "a calculated one from the Materials Project"}, "values": {"sites": {"Ba": {"Vzz_1e21_V_per_m2": 0.0}, "Zn1": {"Vzz_1e21_V_per_m2": 0.0}, "Zn2": {"Vzz_1e21_V_per_m2": -1.62, "asymmetry": 0.84, "Vzz_axis": "at 27° to its shortest bond (to Zn)", "isotope": "67Zn", "quadrupole_coupling_size_MHz": 4.77, "highest_NQR_line_MHz": 1.3}}}, "ground_state": {"method": "r²SCAN", "program": "dft", "energy_above_hull_meV_per_atom": 0, "magnetic_order": "none"}, "notes_on_the_results": {"notes": ["Where the asymmetry is near 1, Vzz's sign and axis say little."]}, "run_times": {"this_property": ["r²SCAN single point with electric field gradients (28 atoms, 6×6×6 k-mesh): 12 s on 16 vCPUs (AMD EPYC).", "r²SCAN single point with electric field gradients (28 atoms, 5×5×5 k-mesh): 30 s on 4 vCPUs (AMD EPYC).", "Together these used 5.2 vCPU-minutes."]}}